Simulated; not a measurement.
{"formula": "Tl2YGaCl6", "space_group": "R-3", "property": "band gap", "method": {"name": "HSE06, without phonons or spin–orbit coupling, but for the values that name the coupling", "program": "dft", "known_error": "In our tests on ten halides of Tl or Pb, HSE06 without spin–orbit coupling missed the measured gap by 0.3 eV on average, either way."}, "notes": ["The change that spin–orbit coupling makes to the gap is from HSE06 made self-consistent with it.", "In our tests on five halides of Tl or Pb, HSE06's gap with the coupling was 0.4 to 1.0 eV narrower than the measured one.", "Coordinates of k are in the reciprocal axes of the conventional cell."], "caution": "The crystal's structure or ground state is in some doubt; see the notes after the results.", "values": {"band_gap_eV": 3.66, "gap_type": "direct", "valence_top_at": "zone-boundary point k = (0, 0, 1.5)", "conduction_bottom_at": "zone-boundary point k = (0, 0, 1.5)", "least_direct_gap_eV": 3.66, "band_gap_with_spin_orbit_eV": 3.51, "least_direct_gap_with_spin_orbit_eV": 3.51}, "structure": {"cell": {"a": 7.837, "c": 16.806}, "sites": [["Tl", "6c", 0, 0, 0.2478], ["Y", "3a", 0, 0, 0], ["Ga", "3b", 0, 0, 0.5], ["Cl", "18f", 0.0375, 0.4215, 0.7565]], "relaxed_in": "r²SCAN+rVV10", "starting_structure": "a calculated one from the Alexandria database"}, "ground_state": {"method": "r²SCAN+rVV10", "program": "dft", "energy_above_hull_meV_per_atom": 90, "band_gap_eV": 3.07, "band_gap_with_spin_orbit_eV": 2.91, "magnetic_order": "none"}, "notes_on_the_results": {"notes": ["The remaining notes are on the crystal's structure and ground state.", "The crystal's relaxation moved far from the starting structure.", "The crystal's relaxation began in space group R3 with 10 atoms in the primitive cell, and ended within 0.03 Å of the higher symmetry of space group R-3."]}, "run_times": {"this_property": ["HSE06 single point with band energies, 2 runs (10 atoms): 14 s (16 k-points, bands at 1 k-point) and 33 s (3×3×3 k-mesh, bands at 4 k-points) on 16 vCPUs (Intel Xeon).", "HSE06+SOC single point with band energies (10 atoms, 16 k-points, bands at 1 k-point): 2.0 min on 16 vCPUs (Intel Xeon).", "Together these used 44 vCPU-minutes."]}}